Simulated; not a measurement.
{"step": "ZrF4* → ZrF3* + F*", "face": "D0₂₃-ZrAl₃(110)", "about": "Part of a network of reactions for the thermal atomic layer deposition of ZrAl3 on itself. The slab was cut from the crystal at rev-vdW-DF2's lattice (a = 4.007, c = 17.296 Å), and is 8.6 Å thick, with its lowest 57% of atoms held and Al outermost. In rev-vdW-DF2 it had the lowest surface energy of 26 endings of 5 low-index faces that aren't polar, each in its smallest cell, at chemical potentials midway between those of the film's equilibria with its two neighbouring solids. In rev-vdW-DF2's tests of this slab with Cl, CO and an adatom, a finer k-mesh than the energies' moved an energy of adsorption by up to 0.03 eV (1.9%), a wider cell (where the site was the same) by 0.01 eV (0.7%), and more held layers by 0.05 eV (3.6%), where the percentages are of those energies' mean size. The film is taken to be this form of the crystal, though it may grow in another, or be amorphous.", "method": "Plane-wave PAW DFT in our DFT code. rev-vdW-DF2 made the structures and vibrations, from starts that learned potentials proposed, and r²SCAN+rVV10, optB88-vdW and RPBE are single points on those structures. optB88-vdW is close kin to rev-vdW-DF2, so their agreement shows little, and RPBE has no dispersion, so it binds large fragments too weakly. A star marks what is adsorbed. Each fragment is alone in its cell on a clean face, where a film that grows is crowded and rough. Energies are electronic, with no zero-point energy unless they say so. The slab is Al66Zr18, with its lowest 48 atoms held, in a cell of 1.47 nm² by 25 Å, with a dipole correction. Its k-mesh is 2×2 shifted for structures and 3×3 shifted for energies, which are extrapolated from a Gaussian smearing of 0.2 eV. Each energy had a search for lower electronic states. rev-vdW-DF2's also tested for a magnet, and the other methods have spin only where it found one. Wavenumbers are with the slab held still, so by the reduced mass the stretch of a bond to one of its atoms is too low, by up to about half where that atom is much the lighter. Reactants and products are each at their lowest found, and apart, from runs that aren't among those timed here. For a metal complex that any cycle doses, a whole silane, H2, O2, O3 and N2O, that is only among the forms in which it lands from the gas. Free molecules and solids were relaxed in rev-vdW-DF2 too, in cells and meshes of their own, and each method has one cutoff for them and the slab. Atoms count as bonded within 1.22 times the sum of their covalent radii plus 0.1 Å, and hollows of different stacking aren't told apart.", "search": "The learned potential PET-MAD began 18 scans and 40 guesses with the bonds half made, and refined the lowest, which it also tried at 24 other places. Another learned potential climbed from 32 copies of the lowest tops. DFT tried 4 of the lowest paths, and a lower one may exist. Moves between sites and conformers are taken to be faster than the step. One calculator jumped between all these structures, which is the likely cause of any warning on its trajectory's energy.", "known_errors": ["Against 15 barriers of small molecules on Ru, Rh, Ir and NiAl, derived from measurements (three are those of functionals that match molecular beams, one of them RPBE), the mean absolute error was 0.41 eV (46% of the mean size) in rev-vdW-DF2, 0.50 (55%) in r²SCAN+rVV10, 0.35 (39%) in optB88-vdW and 0.16 (18%) in RPBE. On average rev-vdW-DF2 put the 7 from the gas 0.56 eV (77%) too low, the 5 splittings on the surface 0.29 eV (31%) too low and the 3 recombinations 0.28 eV (22%) too high. In rev-vdW-DF2, 29 differences between them of over 0.2 eV (0.87 on average) were 58% off, and 86% had the right sign. So rev-vdW-DF2 missed our pass mark (0.2 eV and 25%, with differences under 50% off and 85% right in sign). RPBE met it. Trends between faces are barely tested. No measured case had a halogen, a precursor or a large ligand, or was on Mo or a silicide.", "In all 26 whole reactions that were checked against tabulated enthalpies (of metal halides, carbonyls and RuO₄), all four methods put the way from the gaseous precursor to the film too far uphill, by a mean 1.6 to 1.9 eV a molecule (47% to 57% of the mean size). Their spread doesn't show this error, and how it's shared among the steps is unknown.", "A random 162 steps were searched again on PET-MAD alone, about three times as hard and from another seed. In rev-vdW-DF2 its top was over 0.1 eV lower (about 14% of a typical barrier) in 24, and that much higher in 11. Only 10 of the lower ones were converged saddles that lead to the products, and those were at most 0.5 eV lower.", "As a test of the program alone, VASP made r²SCAN+rVV10 single points on the same structures for 1099 steps of smaller fragments without spin. Its barriers differed from our DFT code's by a mean 0.004 eV (0.6% of their mean size), and by at most 0.03."], "outcome": "The top is a saddle that was converged on DFT's forces, with a negative curvature along its mode. DFT relaxations from its two sides gave the structures before and after it. Those could stop at 0.05 eV/Å, so either may be a shelf and no true minimum.", "top_above_the_reactants_eV": {"rev-vdW-DF2": 1.06, "r²SCAN+rVV10": 1.22, "optB88-vdW": 1.09, "RPBE": 0.83, "range": "0.39 eV, 37% of their mean size (0.16 eV without RPBE)"}, "top_above_the_free_molecule_eV": {"rev-vdW-DF2": -1.12, "r²SCAN+rVV10": -1.36, "optB88-vdW": -1.18, "RPBE": -0.23, "range": "1.13 eV, 116% of their mean size (0.24 eV without RPBE)", "signs": "agree"}, "reaction_energy_eV": {"rev-vdW-DF2": 0.73, "r²SCAN+rVV10": 0.76, "optB88-vdW": 0.75, "RPBE": 0.52, "range": "0.24 eV, 35% of their mean size (0.03 eV without RPBE)", "signs": "agree"}, "rates": {"about": "By transition-state theory, at kT/h over the highest in free energy of the top and the two sides, with no tunnelling, diffusion or count of equivalent paths. Where two fragments meet, a constant is per site, and is to be multiplied by both coverages. The adsorbate's atoms vibrate harmonically on a rigid slab, with imaginary modes and those under 50 cm⁻¹ raised to that, which understates the entropy of what is loosely bound.", "°C": [200, 300, 400], "forward": {"rev-vdW-DF2_zero_point_change_to_the_top_eV": -0.03, "rev-vdW-DF2_prefactor_over_the_top_at_300_°C_per_s": "5.7e+13", "log10_rate_constant_per_s": {"rev-vdW-DF2": [2.7, 4.7, 6.0], "r²SCAN+rVV10": [1.0, 3.3, 4.9], "optB88-vdW": [2.4, 4.4, 5.8], "RPBE": [5.1, 6.7, 7.7], "range": [4.1, 3.4, 2.8], "range_without_RPBE": [1.7, 1.4, 1.1]}}, "backward": {"rev-vdW-DF2_zero_point_change_to_the_top_eV": -0.02, "rev-vdW-DF2_prefactor_over_the_top_at_300_°C_per_s": "9.6e+12", "log10_rate_constant_per_s": {"rev-vdW-DF2": [9.6, 10.2, 10.6], "r²SCAN+rVV10": [8.3, 9.1, 9.7], "optB88-vdW": [9.5, 10.1, 10.6], "RPBE": [9.8, 10.4, 10.8], "range": [1.5, 1.3, 1.1], "range_without_RPBE": [1.3, 1.1, 0.9]}}, "from_the_gas": {"about": "Of an ideal gas that is trapped at every collision, and then either leaves or takes this step, on 15 sites a nm².", "collisions_per_site_and_s_at_10_Pa": [6200.0, 5700.0, 5200.0], "log10_chance_per_collision": {"rev-vdW-DF2": [0.0, 0.0, 0.0], "r²SCAN+rVV10": [0.0, 0.0, 0.0], "optB88-vdW": [0.0, 0.0, 0.0], "RPBE": [-2.0, -2.3, -2.4], "range": [2.0, 2.3, 2.4], "range_without_RPBE": [0.0, 0.0, 0.0]}}}, "in_rev-vdW-DF2": {"apart": {"ZrF4*": "Zr to 4 Al and 1 Zr; F to 1 Al (×4)", "ZrF3*": "Zr to 5 Al; F to 1 Al (×2)", "F*": "F to 2 Al"}, "along_the_path": {"before": {"eV_against_the_top_on_the_structures_mesh": -1.07, "parting_Zr1–F5_Å": 2.11, "bonded": "Zr to 4 Al and 1 Zr; F to 1 Al (×4)"}, "top": {"eV_against_the_top_on_the_structures_mesh": 0.0, "parting_Zr1–F5_Å": 3.35, "bonded": "Zr to 4 Al and 1 Zr; F to 1 Al (×3)"}, "after": {"eV_against_the_top_on_the_structures_mesh": -0.24, "parting_Zr1–F5_Å": 3.92, "bonded": "Zr to 4 Al and 1 Zr; F to 1 Al (×2); F to 2 Al"}}, "at_the_top": {"bonds_to_the_slab_Å": {"Zr1–Zr(s)": [3.02], "Zr1–Al(s)": [3.03, 3.08, 3.2, 3.24], "F2–Al(s)": [1.96], "F3–Al(s)": [1.99], "F5–Al(s)": [1.76]}, "own_bonds_Å": {"Zr1–F2": 2.05, "Zr1–F3": 2.06, "Zr1–F4": 1.91}, "bader_charge_e": -1.56, "bader_charges_e": {"Zr1": 1.75, "F2": -0.85, "F3": -0.85, "F4": -0.69, "F5": -0.93}, "work_function_eV": {"clean": 4.21, "with_it": 4.28}, "d_band_centre_of_the_bonded_atoms_when_clean_eV": 1.24, "largest_move_of_a_slab_atom_Å": 0.15, "wavenumbers_cm-1": "137i 63 73 98 105 127 134 147 157 218 248 441 460 472 618", "structure_Å": "Zr1 0.00 0.00 1.56; F2 -2.03 0.24 1.71; F3 0.47 -1.97 1.95; F4 0.77 1.49 2.48; F5 3.35 0.13 1.48; Zr(s) 0.29 -0.08 -1.45; Al(s) 2.77 -0.62 0.00; Al(s) 0.81 -2.59 0.09; Al(s) -2.41 0.45 -0.20; Al(s) -0.28 2.55 -0.34"}}, "run_times": ["a search for a fragment's poses with the learned potential PET-MAD (89 atoms): 820 s on 16 vCPUs (AMD EPYC).", "a search for a step's saddles with the learned potential PET-MAD (89 atoms): 568 s on 16 vCPUs (AMD EPYC).", "rev-vdW-DF2 search for a saddle and its ends in our DFT code, with the learned potential PET-MAD choosing the steps, 2 runs (89 atoms): 268 to 823 s each on 16 vCPUs (AMD EPYC, Intel Xeon).", "rev-vdW-DF2 relaxation of a slab in our DFT code (84 atoms): 34 s on 16 vCPUs (Intel Xeon).", "rev-vdW-DF2 single point on a slab in our DFT code, with a search for lower electronic states, 3 runs (84 to 89 atoms): 63 to 272 s each on 16 vCPUs (AMD EPYC, Intel Xeon).", "r²SCAN+rVV10 single point on a slab in our DFT code, with a search for lower electronic states, 2 runs (84 to 89 atoms): 99 s each on 16 vCPUs (AMD EPYC).", "optB88-vdW single point on a slab in our DFT code, with a search for lower electronic states, 2 runs (84 to 89 atoms): 56 to 109 s each on 16 vCPUs (AMD EPYC, Intel Xeon).", "RPBE single point on a slab in our DFT code, with a search for lower electronic states, 2 runs (84 to 89 atoms): 31 to 49 s each on 16 vCPUs (AMD EPYC, Intel Xeon).", "searches for saddles and their ends with a learned potential, and not DFT (89 atoms): 22 s on one shared H100.", "rev-vdW-DF2 force constants of an adsorbate by finite differences in our DFT code (89 atoms): 465 s on 16 vCPUs (AMD EPYC)."]}